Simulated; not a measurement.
{"formula": "BeI2", "space_group": "Ibam", "property": "point defect", "of": {"defect": "I vacancy"}, "method": {"name": "HSE06 supercell at one k-point, with the atoms held where r²SCAN+rVV10 left them after a search in PBEsol, and corrected for its size", "program": "VASP 6.6.1, with our DFT code for the band gap and the permittivities, and pydefect 0.10.1 for the correction", "known_error": "Seven anion vacancies' levels were 0.5 eV from measured ones on average."}, "notes": ["Charges from +1 to −1 were calculated, in a supercell of 48 atoms whose images lie 12.0 Å apart. There, at one mean-value k-point, away from Γ, VASP relaxed seven defect structures with PBEsol, and then, with r²SCAN+rVV10, the best at each charge that the defect held. A relaxation stops, often at its first step in the second functional, once it is predicted to gain under 4 meV more in the first or 8 meV in the second, and that gain is counted. One that runs out of steps may have up to 50 meV left. The size correction (after Kumagai and Oba) uses a static permittivity of 4.0 to 6.1 by axis.", "The remaining notes are on the crystal's structure and ground state.", "A real form can lie above another if it is made at high pressure or temperature. DFT can also misrank two forms, as r²SCAN puts rutile above anatase, and hcp Co above bcc.", "The gap of a halide in r²SCAN+rVV10 is typically 25 to 35% too narrow, by our tests.", "With spin–orbit coupling a gap in r²SCAN+rVV10 is usually too narrow, so it needn't be nearer the real one than the gap without."], "caution": "Some of these results are doubtful; see the notes after them.", "values": {"host_band_gap_eV": 4.78, "stable_charges": [1, 0, -1], "transition_levels": [{"charges": "+1/0", "above_valence_band_eV": 2.52, "below_conduction_band_eV": 2.25}, {"charges": "0/-1", "above_valence_band_eV": 3.37, "below_conduction_band_eV": 1.41}]}, "structure": {"cell": {"a": 5.985, "b": 11.329, "c": 6.01}, "sites": [["Be", "4a", 0, 0, 0.25], ["I", "8j", 0.224, 0.1186, 0]], "relaxed_in": "r²SCAN+rVV10", "starting_structure": "a measured one from the Crystallography Open Database"}, "ground_state": {"method": "r²SCAN+rVV10", "program": "our DFT code", "energy_above_hull_meV_per_atom": 13, "magnetic_order": "none"}, "notes_on_the_results": {"notes": ["VASP then ran HSE06 on three of the defect's structures and on the perfect cell, with the atoms held. Those are the states that were stable in r²SCAN or might become so, and the hybrid hasn't tested any other charge. The valence-band top is the perfect cell's highest level, moved by r²SCAN's step from its k-point to the true top, and the gap of 4.8 eV is HSE06's by our DFT code. These values leave out spin–orbit coupling, which narrows the ground state's gap by 0.34 eV.", "As the Fermi level rises through the gap, the defect's charge goes from +1 to 0, then −1. (+1/0) lies 2.52 eV above the valence-band top and 2.25 eV below the conduction-band bottom. (0/−1) lies 3.37 eV above the valence-band top and 1.41 eV below the conduction-band bottom.", "Counting from the valence-band top, the study from r²SCAN+rVV10's energies, in the same gap, has (+1/0) at 2.41 eV; (0/−1) at 3.37 eV.", "At a charge of +1, its 2 nearest Be (at first 2.42 Å away) move about 0.65 Å outwards. At a charge of 0, with one unpaired electron and 90% of the atoms' spin on two Be and one I, its 2 nearest Be (at first 2.42 Å away) move about 0.05 Å outwards. At a charge of −1, its 2 nearest Be (at first 2.42 Å away) move about 0.3 Å inwards.", "HSE06 often makes so wide a gap too narrow, by a few tenths of an eV or, in the widest, by over 2 eV, so levels may lie further from one edge or both than is given, and one just inside the true gap may be missed.", "The remaining notes are on the crystal's structure and ground state.", "The crystal lies 13 meV per atom above another structure of this formula, a measured one (COD 1526855) in space group I4_1/acd."]}, "run_times": {"this_property": ["Our DFT code, r²SCAN single point, 2 runs (6 atoms): 6 s (48 k-points) and 10 s (200 k-points) on 4 vCPUs (AMD EPYC).", "Our DFT code, r²SCAN single point with band energies, 3 runs (6 atoms, 48 k-points): from 6 s (bands at 11 k-points) to 11 s (bands at 77 k-points) on 4 vCPUs (AMD EPYC), summing to 24 s.", "Our DFT code, HSE06 single point with band energies (6 atoms, 32 k-points, bands at 4 k-points): 47 s on 16 vCPUs (Intel Xeon).", "Our DFT code, r²SCAN single point with band energies (6 atoms, 5×5×5 k-mesh, bands at 4 k-points): 6 s on 4 vCPUs (Intel Xeon).", "Our DFT code, r²SCAN DFPT Γ-point phonons, permittivity and Born charges with their ground state (6 atoms, 48 k-points, further k-points of its own for the field's response): 17 s on 16 vCPUs (Intel Xeon).", "pydefect, finite-size charge corrections, 8 runs: 2 to 3 s each on 4 vCPUs, summing to 18 s.", "Its runs, timed or not, include those on the perfect crystal, and the semilocal search for the defect's structures."]}}